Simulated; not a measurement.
{"material": "amorphous Si₀.₇Zn₀.₃O₁.₇ on 4H-SiC", "family": "amorphous insulators on GaN and silicon carbide", "design": {"channel": "4H-SiC", "host": "Si", "guest": "Zn", "share": 0.3, "nitrogen": 0}, "what": "one periodic stack of amorphous Si₀.₇Zn₀.₃O₁.₇ and 4H-SiC(0001), with two interfaces", "formula": "Zn12C120H24O80Si148", "method": "Quenched from the melt with the learned potential PET-MAD, and partly relaxed in r²SCAN with the channel's inner planes held. The barriers use this stack's line-up, HSE06 edges for the channel, and dielectric-dependent PBE0 edges for the vibrating glass. The channel is two mirrored halves, whose backs are capped with hydrogen and face each other across a gap.", "check_against_measurements": {"summary": "Barriers for holes were compared with 18 photoemission values from three groups, mostly of simple oxides on GaN. A change of insulator within one group's values was 0.63 eV off, against 1.03 eV for predicting no change, but among the metal oxides alone it was hardly better than predicting no change. Barriers for electrons failed the same check (1.6 eV off, no better than no change), and oxynitrides, the interface's own dipole and the other properties are unchecked.", "properties": {"barrier for holes": {"bar": "missed, with an error in a change of 0.63 eV, where 0.5 was allowed and predicting no change gives 1.03", "least_change_taken_as_resolved": "0.65 eV"}}, "failed": {"barrier for electrons": "an error in a change of 1.63 eV, against a bar of 0.50 and 1.60 for predicting no change"}}, "known_limit": "Against 12 measured cases on GaN and SiC, ten of this method's conduction edges were within about 0.8 eV, as often high as low. MgO's was about 3 eV too low, and that of an oxide of Al and Ti 1.5 eV too high. So a change in the barrier for electrons between insulators was no better than predicting none.", "caveats": ["By our own rule, a cell is partly crystallised if its cations' strongest Bragg peak is over half a perfect crystal's. Glassy ones have 0.15 to 0.4 of it, and some lie between.", "The hybrid's gaps of these glasses can miss those of real films by about 2 eV either way. Silica's is 9.9 eV against a measured 8.9 (Afanas'ev and Stesmans, 2000), and MgO's barriers on GaN are 2.3 eV for holes and 0.1 for electrons, against a measured 1.2 and 2.8 (Supardan and colleagues, 2019)."], "against_photoemission": "This very pair wasn't compared. In the check's SiO₂ on 4H-SiC, the insulator's conduction edge over the channel's valence edge is 0.13 eV above one group's measured value, and the barrier for holes is 0.88 eV above one group's measured value. This design may miss by another amount.", "quench_ps": 13.8, "partly_crystallised": false, "strongest_bragg_peak_of_the_cations": 0.197, "barriers_ev": {"electrons": 1.185, "holes": 3.278}, "r2scan_gap_at_one_k_point_ev": 2.392, "largest_force_left_ev_angstrom": 0.063, "structure_from_learned_potential": {"lattice_angstrom": [[9.228, 5.328, 0.0], [-9.228, 5.328, 0.0], [0.0, 0.0, 46.58]], "sites_fractional": [["Si", 0.0024, 0.4999, 0.5852], ["Si", 0.1663, 0.828, 0.5889], ["Si", 0.9986, 0.9978, 0.5857], ["Si", 0.1638, 0.3306, 0.5869], ["Si", 0.3351, 0.669, 0.586], ["Si", 0.3304, 0.1675, 0.5888], ["Si", 0.4973, 0.5012, 0.5891], ["Si", 0.6687, 0.8445, 0.5902], ["Si", 0.5047, 0.0018, 0.5903], ["Si", 0.6685, 0.3336, 0.588], ["Si", 0.8318, 0.6591, 0.5908], ["Si", 0.8324, 0.1653, 0.5889], ["C", 0.1676, 0.6672, 0.5726], ["C", 0.3337, 0.9998, 0.5772], ["C", 0.1669, 0.1667, 0.5733], ["C", 0.3312, 0.4984, 0.5746], ["C", 0.5007, 0.8357, 0.5744], ["C", 0.4993, 0.3337, 0.5758], ["C", 0.6679, 0.6697, 0.5776], ["C", 0.835, 0.0023, 0.5739], ["C", 0.6672, 0.1668, 0.5749], ["C", 0.8339, 0.4991, 0.5741], ["C", 0.9981, 0.8278, 0.5761], ["C", 0.9985, 0.3308, 0.5745], ["Si", 0.167, 0.6674, 0.5333], ["Si", 0.3337, 0.9999, 0.5352], ["Si", 0.167, 0.167, 0.5335], ["Si", 0.3331, 0.4994, 0.534], ["Si", 0.5006, 0.8344, 0.5344], ["Si", 0.4996, 0.3333, 0.5347], ["Si", 0.6672, 0.6677, 0.5355], ["Si", 0.833, 0.0004, 0.5341], ["Si", 0.6666, 0.1663, 0.5345], ["Si", 0.8332, 0.5001, 0.534], ["Si", 0.9991, 0.8313, 0.5347], ["Si", 0.9992, 0.3321, 0.5339], ["C", 0.1667, 0.5, 0.5209], ["C", 0.3333, 0.8333, 0.5209], ["C", 0.1667, 1.0, 0.5209], ["C", 0.3333, 0.3333, 0.5209], ["C", 0.5, 0.6667, 0.5209], ["C", 0.5, 0.1667, 0.5209], ["C", 0.6667, 0.5, 0.5209], ["C", 0.8333, 0.8333, 0.5209], ["C", 0.6667, 1.0, 0.5209], ["C", 0.8333, 0.3333, 0.5209], ["C", 0.0, 0.6667, 0.5209], ["C", 0.0, 0.1667, 0.5209], ["Si", 0.1667, 0.5, 0.4802], ["Si", 0.3333, 0.8333, 0.4802], ["Si", 0.1667, 1.0, 0.4802], ["Si", 0.3333, 0.3333, 0.4802], ["Si", 0.5, 0.6667, 0.4802], ["Si", 0.5, 0.1667, 0.4802], ["Si", 0.6667, 0.5, 0.4802], ["Si", 0.8333, 0.8333, 0.4802], ["Si", 0.6667, 1.0, 0.4802], ["Si", 0.8333, 0.3333, 0.4802], ["Si", 0.0, 0.6667, 0.4802], ["Si", 0.0, 0.1667, 0.4802], ["C", 0.1667, 0.6667, 0.4667], ["C", 0.3333, 0.0, 0.4667], ["C", 0.1667, 0.1667, 0.4667], ["C", 0.3333, 0.5, 0.4667], ["C", 0.5, 0.8333, 0.4667], ["C", 0.5, 0.3333, 0.4667], ["C", 0.6667, 0.6667, 0.4667], ["C", 0.8333, 0.0, 0.4667], ["C", 0.6667, 0.1667, 0.4667], ["C", 0.8333, 0.5, 0.4667], ["C", 0.0, 0.8333, 0.4667], ["C", 0.0, 0.3333, 0.4667], ["Si", 0.1667, 0.6667, 0.4261], ["Si", 0.3333, 0.0, 0.4261], ["Si", 0.1667, 0.1667, 0.4261], ["Si", 0.3333, 0.5, 0.4261], ["Si", 0.5, 0.8333, 0.4261], ["Si", 0.5, 0.3333, 0.4261], ["Si", 0.6667, 0.6667, 0.4261], ["Si", 0.8333, 0.0, 0.4261], ["Si", 0.6667, 0.1667, 0.4261], ["Si", 0.8333, 0.5, 0.4261], ["Si", 0.0, 0.8333, 0.4261], ["Si", 0.0, 0.3333, 0.4261], ["C", 1.0, 0.5, 0.4128], ["C", 0.1667, 0.8333, 0.4128], ["C", 0.0, 0.0, 0.4128], ["C", 0.1667, 0.3333, 0.4128], ["C", 0.3333, 0.6667, 0.4128], ["C", 0.3333, 0.1667, 0.4128], ["C", 0.5, 0.5, 0.4128], ["C", 0.6667, 0.8333, 0.4128], ["C", 0.5, 1.0, 0.4128], ["C", 0.6667, 0.3333, 0.4128], ["C", 0.8333, 0.6667, 0.4128], ["C", 0.8333, 0.1667, 0.4128], ["Si", 1.0, 0.5, 0.3721], ["Si", 0.1667, 0.8333, 0.3721], ["Si", 0.0, 0.0, 0.3721], ["Si", 0.1667, 0.3333, 0.3721], ["Si", 0.3333, 0.6667, 0.3721], ["Si", 0.3333, 0.1667, 0.3721], ["Si", 0.5, 0.5, 0.3721], ["Si", 0.6667, 0.8333, 0.3721], ["Si", 0.5, 1.0, 0.3721], ["Si", 0.6667, 0.3333, 0.3721], ["Si", 0.8333, 0.6667, 0.3721], ["Si", 0.8333, 0.1667, 0.3721], ["C", 0.1667, 0.6667, 0.3586], ["C", 0.3333, 0.0, 0.3586], ["C", 0.1667, 0.1667, 0.3586], ["C", 0.3333, 0.5, 0.3586], ["C", 0.5, 0.8333, 0.3586], ["C", 0.5, 0.3333, 0.3586], ["C", 0.6667, 0.6667, 0.3586], ["C", 0.8333, 0.0, 0.3586], ["C", 0.6667, 0.1667, 0.3586], ["C", 0.8333, 0.5, 0.3586], ["C", 0.0, 0.8333, 0.3586], ["C", 0.0, 0.3333, 0.3586], ["H", 0.1667, 0.6667, 0.3356], ["H", 0.3333, 0.0, 0.3356], ["H", 0.1667, 0.1667, 0.3356], ["H", 0.3333, 0.5, 0.3356], ["H", 0.5, 0.8333, 0.3356], ["H", 0.5, 0.3333, 0.3356], ["H", 0.6667, 0.6667, 0.3356], ["H", 0.8333, 0.0, 0.3356], ["H", 0.6667, 0.1667, 0.3356], ["H", 0.8333, 0.5, 0.3356], ["H", 0.0, 0.8333, 0.3356], ["H", 0.0, 0.3333, 0.3356], ["Si", 0.9989, 0.5043, 0.9999], ["Si", 0.1671, 0.8409, 0.9973], ["Si", 0.0016, 0.0063, 0.0011], ["Si", 0.1661, 0.3377, 0.0019], ["Si", 0.3403, 0.6775, 0.9994], ["Si", 0.3258, 0.1718, 0.9988], ["Si", 0.4984, 0.503, 0.997], ["Si", 0.6654, 0.8342, 0.0009], ["Si", 0.5007, 0.0024, 0.9997], ["Si", 0.6688, 0.3396, 0.9995], ["Si", 0.8336, 0.6678, 0.0006], ["Si", 0.8328, 0.1705, 0.001], ["C", 0.1688, 0.6731, 0.0114], ["C", 0.3333, 0.0051, 0.0116], ["C", 0.1648, 0.1717, 0.0154], ["C", 0.3342, 0.5063, 0.0127], ["C", 0.5019, 0.8388, 0.0147], ["C", 0.4986, 0.3362, 0.0117], ["C", 0.6658, 0.6674, 0.0128], ["C", 0.8324, 0.002, 0.0136], ["C", 0.6651, 0.1702, 0.013], ["C", 0.834, 0.5026, 0.0149], ["C", 0.0009, 0.8372, 0.0127], ["C", 0.9997, 0.3382, 0.0138], ["Si", 0.1672, 0.6682, 0.0532], ["Si", 0.3331, 0.0008, 0.0532], ["Si", 0.1667, 0.1675, 0.0548], ["Si", 0.334, 0.5014, 0.0536], ["Si", 0.5001, 0.8341, 0.0545], ["Si", 0.4997, 0.334, 0.0531], ["Si", 0.6661, 0.6661, 0.0536], ["Si", 0.8331, 0.0002, 0.0542], ["Si", 0.666, 0.1672, 0.0539], ["Si", 0.8333, 0.5002, 0.0545], ["Si", 0.0006, 0.8339, 0.0537], ["Si", 0.9999, 0.3343, 0.0543], ["C", 0.1667, 0.5, 0.0675], ["C", 0.3333, 0.8333, 0.0675], ["C", 0.1667, 1.0, 0.0675], ["C", 0.3333, 0.3333, 0.0675], ["C", 0.5, 0.6667, 0.0675], ["C", 0.5, 0.1667, 0.0675], ["C", 0.6667, 0.5, 0.0675], ["C", 0.8333, 0.8333, 0.0675], ["C", 0.6667, 1.0, 0.0675], ["C", 0.8333, 0.3333, 0.0675], ["C", 0.0, 0.6667, 0.0675], ["C", 0.0, 0.1667, 0.0675], ["Si", 0.1667, 0.5, 0.1081], ["Si", 0.3333, 0.8333, 0.1081], ["Si", 0.1667, 1.0, 0.1081], ["Si", 0.3333, 0.3333, 0.1081], ["Si", 0.5, 0.6667, 0.1081], ["Si", 0.5, 0.1667, 0.1081], ["Si", 0.6667, 0.5, 0.1081], ["Si", 0.8333, 0.8333, 0.1081], ["Si", 0.6667, 1.0, 0.1081], ["Si", 0.8333, 0.3333, 0.1081], ["Si", 0.0, 0.6667, 0.1081], ["Si", 0.0, 0.1667, 0.1081], ["C", 0.1667, 0.6667, 0.1216], ["C", 0.3333, 0.0, 0.1216], ["C", 0.1667, 0.1667, 0.1216], ["C", 0.3333, 0.5, 0.1216], ["C", 0.5, 0.8333, 0.1216], ["C", 0.5, 0.3333, 0.1216], ["C", 0.6667, 0.6667, 0.1216], ["C", 0.8333, 0.0, 0.1216], ["C", 0.6667, 0.1667, 0.1216], ["C", 0.8333, 0.5, 0.1216], ["C", 0.0, 0.8333, 0.1216], ["C", 0.0, 0.3333, 0.1216], ["Si", 0.1667, 0.6667, 0.1622], ["Si", 0.3333, 0.0, 0.1622], ["Si", 0.1667, 0.1667, 0.1622], ["Si", 0.3333, 0.5, 0.1622], ["Si", 0.5, 0.8333, 0.1622], ["Si", 0.5, 0.3333, 0.1622], ["Si", 0.6667, 0.6667, 0.1622], ["Si", 0.8333, 0.0, 0.1622], ["Si", 0.6667, 0.1667, 0.1622], ["Si", 0.8333, 0.5, 0.1622], ["Si", 0.0, 0.8333, 0.1622], ["Si", 0.0, 0.3333, 0.1622], ["C", 1.0, 0.5, 0.1756], ["C", 0.1667, 0.8333, 0.1756], ["C", 0.0, 0.0, 0.1756], ["C", 0.1667, 0.3333, 0.1756], ["C", 0.3333, 0.6667, 0.1756], ["C", 0.3333, 0.1667, 0.1756], ["C", 0.5, 0.5, 0.1756], ["C", 0.6667, 0.8333, 0.1756], ["C", 0.5, 1.0, 0.1756], ["C", 0.6667, 0.3333, 0.1756], ["C", 0.8333, 0.6667, 0.1756], ["C", 0.8333, 0.1667, 0.1756], ["Si", 1.0, 0.5, 0.2162], ["Si", 0.1667, 0.8333, 0.2162], ["Si", 0.0, 0.0, 0.2162], ["Si", 0.1667, 0.3333, 0.2162], ["Si", 0.3333, 0.6667, 0.2162], ["Si", 0.3333, 0.1667, 0.2162], ["Si", 0.5, 0.5, 0.2162], ["Si", 0.6667, 0.8333, 0.2162], ["Si", 0.5, 1.0, 0.2162], ["Si", 0.6667, 0.3333, 0.2162], ["Si", 0.8333, 0.6667, 0.2162], ["Si", 0.8333, 0.1667, 0.2162], ["C", 0.1667, 0.6667, 0.2298], ["C", 0.3333, 0.0, 0.2298], ["C", 0.1667, 0.1667, 0.2298], ["C", 0.3333, 0.5, 0.2298], ["C", 0.5, 0.8333, 0.2298], ["C", 0.5, 0.3333, 0.2298], ["C", 0.6667, 0.6667, 0.2298], ["C", 0.8333, 0.0, 0.2298], ["C", 0.6667, 0.1667, 0.2298], ["C", 0.8333, 0.5, 0.2298], ["C", 0.0, 0.8333, 0.2298], ["C", 0.0, 0.3333, 0.2298], ["H", 0.1667, 0.6667, 0.2527], ["H", 0.3333, 0.0, 0.2527], ["H", 0.1667, 0.1667, 0.2527], ["H", 0.3333, 0.5, 0.2527], ["H", 0.5, 0.8333, 0.2527], ["H", 0.5, 0.3333, 0.2527], ["H", 0.6667, 0.6667, 0.2527], ["H", 0.8333, 0.0, 0.2527], ["H", 0.6667, 0.1667, 0.2527], ["H", 0.8333, 0.5, 0.2527], ["H", 0.0, 0.8333, 0.2527], ["H", 0.0, 0.3333, 0.2527], ["O", 0.1629, 0.794, 0.6239], ["Zn", 0.6953, 0.1768, 0.7581], ["O", 0.4941, 0.3198, 0.8956], ["O", 0.6905, 0.9979, 0.9261], ["O", 0.693, 0.9677, 0.6727], ["O", 0.239, 0.2622, 0.824], ["O", 0.7344, 0.7018, 0.8975], ["O", 0.1565, 0.5804, 0.6654], ["O", 0.0986, 0.1298, 0.6678], ["O", 0.8473, 0.2767, 0.9124], ["O", 0.782, 0.3013, 0.7237], ["O", 0.2085, 0.766, 0.9123], ["O", 0.0426, 0.2325, 0.7543], ["Si", 0.5361, 0.8644, 0.9484], ["O", 0.7972, 0.8357, 0.7665], ["Zn", 0.0444, 0.1546, 0.8841], ["O", 0.6413, 0.1665, 0.7977], ["O", 0.5295, 0.0177, 0.6249], ["Si", 0.3357, 0.4149, 0.7106], ["O", 0.9562, 0.2963, 0.6886], ["O", 0.238, 0.2447, 0.9194], ["Zn", 0.6964, 0.8628, 0.9001], ["O", 0.3333, 0.736, 0.8666], ["O", 0.6794, 0.3481, 0.6226], ["Si", 0.6993, 0.8271, 0.6815], ["Si", 0.9062, 0.8149, 0.8897], ["Si", 0.7522, 0.478, 0.6464], ["O", 0.2808, 0.6073, 0.8178], ["O", 0.8288, 0.6265, 0.6258], ["O", 0.4739, 0.7873, 0.9155], ["O", 0.676, 0.8914, 0.6229], ["Si", 0.3102, 0.7066, 0.9011], ["Si", 0.7997, 0.2946, 0.6886], ["O", 0.3016, 0.1722, 0.6239], ["Si", 0.247, 0.9889, 0.7596], ["O", 0.6805, 0.7993, 0.7156], ["O", 0.4861, 0.4845, 0.7291], ["Zn", 0.2584, 0.5816, 0.7759], ["O", 0.1553, 0.0763, 0.7635], ["Si", 0.174, 0.654, 0.635], ["O", 0.2859, 0.1721, 0.9652], ["Si", 0.2586, 0.1315, 0.8379], ["O", 0.6951, 0.3637, 0.9646], ["Si", 0.0974, 0.1381, 0.7366], ["O", 0.248, 0.4994, 0.7185], ["O", 0.8575, 0.8504, 0.6722], ["Zn", 0.0156, 0.3737, 0.7293], ["Si", 0.3382, 0.192, 0.9026], ["O", 0.8967, 0.733, 0.8074], ["Si", 0.0499, 0.6759, 0.7502], ["O", 0.3108, 0.0408, 0.917], ["Si", 0.4775, 0.0735, 0.8074], ["O", 0.3711, 0.703, 0.9641], ["O", 0.0159, 0.028, 0.9664], ["Si", 0.028, 0.8037, 0.8307], ["O", 0.1534, 0.8207, 0.7694], ["O", 0.5618, 0.6874, 0.6672], ["O", 0.0741, 0.3282, 0.8665], ["O", 0.2839, 0.9985, 0.726], ["Si", 0.0151, 0.9696, 0.6834], ["O", 0.9824, 0.5064, 0.9646], ["O", 0.841, 0.5267, 0.9175], ["O", 0.8452, 0.4496, 0.6703], ["Zn", 0.1903, 0.2602, 0.7853], ["Si", 0.6763, 0.0485, 0.6443], ["O", 0.2377, 0.5373, 0.9101], ["Si", 0.1484, 0.1547, 0.635], ["O", 0.6279, 0.4812, 0.6655], ["O", 0.6499, 0.8302, 0.9657], ["O", 0.8284, 0.1688, 0.6244], ["O", 0.016, 0.0116, 0.6204], ["O", 0.6371, 0.563, 0.7787], ["Si", 0.2951, 0.7536, 0.8333], ["O", 0.477, 0.4988, 0.6236], ["O", 0.4181, 0.9038, 0.8186], ["Zn", 0.6586, 0.4894, 0.9049], ["O", 0.8861, 0.6413, 0.7551], ["Si", 0.1785, 0.8843, 0.9277], ["O", 0.3452, 0.852, 0.6876], ["O", 0.9913, 0.1536, 0.9263], ["O", 0.0272, 0.8634, 0.9149], ["O", 0.6797, 0.9995, 0.7493], ["Zn", 0.0368, 0.3687, 0.6522], ["Si", 0.6724, 0.8511, 0.7479], ["Zn", 0.0338, 0.4059, 0.901], ["O", 0.9927, 0.0052, 0.7165], ["O", 0.1623, 0.3299, 0.9658], ["Si", 0.8389, 0.154, 0.9329], ["O", 0.1472, 0.304, 0.6233], ["Si", 0.5083, 0.5242, 0.6576], ["O", 0.102, 0.7192, 0.7172], ["Zn", 0.2953, 0.6637, 0.6962], ["O", 0.3627, 0.4231, 0.6761], ["O", 0.8341, 0.1786, 0.9667], ["Zn", 0.2122, 0.4276, 0.8394], ["Zn", 0.3318, 0.5084, 0.9442], ["O", 0.3415, 0.4543, 0.7765], ["O", 0.5136, 0.7109, 0.7599], ["O", 0.5048, 0.9836, 0.9643], ["Si", 0.8061, 0.6961, 0.7776], ["O", 0.3889, 0.0692, 0.7782], ["O", 0.8376, 0.6498, 0.9658], ["Si", 0.221, 0.8727, 0.7013], ["O", 0.4873, 0.504, 0.9624], ["O", 0.8904, 0.9553, 0.8804], ["Si", 0.8393, 0.509, 0.9512], ["O", 0.1271, 0.9109, 0.6795], ["O", 0.1242, 0.9788, 0.8258], ["Si", 0.1384, 0.1773, 0.9493], ["O", 0.9572, 0.7597, 0.8621], ["O", 0.0793, 0.5442, 0.7587], ["O", 0.1373, 0.7393, 0.8294], ["O", 0.2365, 0.1363, 0.8723], ["O", 0.24, 0.2462, 0.7186], ["O", 0.32, 0.6673, 0.6208], ["O", 0.169, 0.8539, 0.962], ["Si", 0.4985, 0.549, 0.7614], ["O", 0.6799, 0.178, 0.6671], ["O", 0.0276, 0.5089, 0.6203], ["O", 0.4127, 0.1423, 0.8311]]}, "structure_after_r2scan": {"lattice_angstrom": [[9.228, 5.328, 0.0], [-9.228, 5.328, 0.0], [0.0, 0.0, 46.58]], "sites_fractional": [["Si", 0.0019, 0.4974, 0.5851], ["Si", 0.1666, 0.8255, 0.5891], ["Si", 0.998, 0.9952, 0.5858], ["Si", 0.1637, 0.3275, 0.5874], ["Si", 0.3352, 0.6666, 0.5861], ["Si", 0.33, 0.1645, 0.5888], ["Si", 0.4981, 0.4992, 0.5891], ["Si", 0.6684, 0.8411, 0.5902], ["Si", 0.5039, 0.9994, 0.59], ["Si", 0.6682, 0.3324, 0.5883], ["Si", 0.834, 0.6579, 0.5905], ["Si", 0.8323, 0.1629, 0.5888], ["C", 0.1676, 0.6647, 0.5728], ["C", 0.3335, 0.9977, 0.5773], ["C", 0.1664, 0.1643, 0.5735], ["C", 0.3316, 0.4961, 0.575], ["C", 0.5007, 0.8333, 0.5745], ["C", 0.499, 0.3317, 0.576], ["C", 0.6685, 0.6676, 0.5778], ["C", 0.8343, 0.9996, 0.5741], ["C", 0.6671, 0.1657, 0.5751], ["C", 0.8339, 0.4968, 0.5741], ["C", 0.9991, 0.8265, 0.5761], ["C", 0.9988, 0.3286, 0.5747], ["Si", 0.1669, 0.667, 0.5333], ["Si", 0.3335, 0.9994, 0.5352], ["Si", 0.1669, 0.1668, 0.5336], ["Si", 0.3328, 0.4989, 0.5342], ["Si", 0.5005, 0.8339, 0.5344], ["Si", 0.4995, 0.3328, 0.5348], ["Si", 0.6674, 0.6674, 0.5355], ["Si", 0.8329, 0.9999, 0.5341], ["Si", 0.6667, 0.1663, 0.5346], ["Si", 0.8332, 0.4996, 0.534], ["Si", 0.9994, 0.8311, 0.5347], ["Si", 0.9993, 0.3316, 0.534], ["C", 0.1667, 0.5, 0.5209], ["C", 0.3333, 0.8333, 0.5209], ["C", 0.1667, 1.0, 0.5209], ["C", 0.3333, 0.3333, 0.5209], ["C", 0.5, 0.6667, 0.5209], ["C", 0.5, 0.1667, 0.5209], ["C", 0.6667, 0.5, 0.5209], ["C", 0.8333, 0.8333, 0.5209], ["C", 0.6667, 1.0, 0.5209], ["C", 0.8333, 0.3333, 0.5209], ["C", 0.0, 0.6667, 0.5209], ["C", 0.0, 0.1667, 0.5209], ["Si", 0.1667, 0.5, 0.4802], ["Si", 0.3333, 0.8333, 0.4802], ["Si", 0.1667, 1.0, 0.4802], ["Si", 0.3333, 0.3333, 0.4802], ["Si", 0.5, 0.6667, 0.4802], ["Si", 0.5, 0.1667, 0.4802], ["Si", 0.6667, 0.5, 0.4802], ["Si", 0.8333, 0.8333, 0.4802], ["Si", 0.6667, 1.0, 0.4802], ["Si", 0.8333, 0.3333, 0.4802], ["Si", 0.0, 0.6667, 0.4802], ["Si", 0.0, 0.1667, 0.4802], ["C", 0.1667, 0.6667, 0.4667], ["C", 0.3333, 0.0, 0.4667], ["C", 0.1667, 0.1667, 0.4667], ["C", 0.3333, 0.5, 0.4667], ["C", 0.5, 0.8333, 0.4667], ["C", 0.5, 0.3333, 0.4667], ["C", 0.6667, 0.6667, 0.4667], ["C", 0.8333, 0.0, 0.4667], ["C", 0.6667, 0.1667, 0.4667], ["C", 0.8333, 0.5, 0.4667], ["C", 0.0, 0.8333, 0.4667], ["C", 0.0, 0.3333, 0.4667], ["Si", 0.1667, 0.6667, 0.4261], ["Si", 0.3333, 0.0, 0.4261], ["Si", 0.1667, 0.1667, 0.4261], ["Si", 0.3333, 0.5, 0.4261], ["Si", 0.5, 0.8333, 0.4261], ["Si", 0.5, 0.3333, 0.4261], ["Si", 0.6667, 0.6667, 0.4261], ["Si", 0.8333, 0.0, 0.4261], ["Si", 0.6667, 0.1667, 0.4261], ["Si", 0.8333, 0.5, 0.4261], ["Si", 0.0, 0.8333, 0.4261], ["Si", 0.0, 0.3333, 0.4261], ["C", 1.0, 0.5, 0.4128], ["C", 0.1667, 0.8333, 0.4128], ["C", 0.0, 0.0, 0.4128], ["C", 0.1667, 0.3333, 0.4128], ["C", 0.3333, 0.6667, 0.4128], ["C", 0.3333, 0.1667, 0.4128], ["C", 0.5, 0.5, 0.4128], ["C", 0.6667, 0.8333, 0.4128], ["C", 0.5, 1.0, 0.4128], ["C", 0.6667, 0.3333, 0.4128], ["C", 0.8333, 0.6667, 0.4128], ["C", 0.8333, 0.1667, 0.4128], ["Si", 1.0, 0.5, 0.3721], ["Si", 0.1667, 0.8333, 0.3721], ["Si", 0.0, 0.0, 0.3721], ["Si", 0.1667, 0.3333, 0.3721], ["Si", 0.3333, 0.6667, 0.3721], ["Si", 0.3333, 0.1667, 0.3721], ["Si", 0.5, 0.5, 0.3721], ["Si", 0.6667, 0.8333, 0.3721], ["Si", 0.5, 1.0, 0.3721], ["Si", 0.6667, 0.3333, 0.3721], ["Si", 0.8333, 0.6667, 0.3721], ["Si", 0.8333, 0.1667, 0.3721], ["C", 0.1667, 0.6667, 0.3586], ["C", 0.3333, 0.0, 0.3586], ["C", 0.1667, 0.1667, 0.3586], ["C", 0.3333, 0.5, 0.3586], ["C", 0.5, 0.8333, 0.3586], ["C", 0.5, 0.3333, 0.3586], ["C", 0.6667, 0.6667, 0.3586], ["C", 0.8333, 0.0, 0.3586], ["C", 0.6667, 0.1667, 0.3586], ["C", 0.8333, 0.5, 0.3586], ["C", 0.0, 0.8333, 0.3586], ["C", 0.0, 0.3333, 0.3586], ["H", 0.1667, 0.6667, 0.3356], ["H", 0.3333, 0.0, 0.3356], ["H", 0.1667, 0.1667, 0.3356], ["H", 0.3333, 0.5, 0.3356], ["H", 0.5, 0.8333, 0.3356], ["H", 0.5, 0.3333, 0.3356], ["H", 0.6667, 0.6667, 0.3356], ["H", 0.8333, 0.0, 0.3356], ["H", 0.6667, 0.1667, 0.3356], ["H", 0.8333, 0.5, 0.3356], ["H", 0.0, 0.8333, 0.3356], ["H", 0.0, 0.3333, 0.3356], ["Si", 0.9986, 0.5021, 0.0003], ["Si", 0.1669, 0.8376, 0.9979], ["Si", 0.0011, 0.0033, 0.0013], ["Si", 0.1655, 0.3345, 0.0017], ["Si", 0.3394, 0.6748, 0.9999], ["Si", 0.3262, 0.1694, 0.999], ["Si", 0.4992, 0.501, 0.9974], ["Si", 0.6656, 0.8325, 0.0011], ["Si", 0.5004, 0.0, 0.9998], ["Si", 0.6687, 0.3376, 0.9999], ["Si", 0.8337, 0.6662, 0.0008], ["Si", 0.8319, 0.1682, 0.0011], ["C", 0.1684, 0.6706, 0.0118], ["C", 0.3333, 0.0031, 0.0117], ["C", 0.1649, 0.1694, 0.0154], ["C", 0.3335, 0.5035, 0.0126], ["C", 0.5017, 0.8367, 0.0148], ["C", 0.4986, 0.334, 0.0119], ["C", 0.6663, 0.6661, 0.0129], ["C", 0.8324, 0.0006, 0.0136], ["C", 0.6648, 0.1683, 0.0131], ["C", 0.8339, 0.5011, 0.015], ["C", 0.0009, 0.8351, 0.0129], ["C", 0.9996, 0.3359, 0.0136], ["Si", 0.167, 0.6676, 0.0534], ["Si", 0.3333, 0.0006, 0.0532], ["Si", 0.1665, 0.1672, 0.0547], ["Si", 0.3337, 0.5008, 0.0536], ["Si", 0.5002, 0.8338, 0.0545], ["Si", 0.4996, 0.3334, 0.0531], ["Si", 0.6662, 0.6659, 0.0537], ["Si", 0.833, 0.9998, 0.0541], ["Si", 0.6657, 0.1668, 0.0538], ["Si", 0.8332, 0.4999, 0.0545], ["Si", 0.0004, 0.8335, 0.0537], ["Si", 0.9999, 0.3339, 0.0542], ["C", 0.1667, 0.5, 0.0675], ["C", 0.3333, 0.8333, 0.0675], ["C", 0.1667, 1.0, 0.0675], ["C", 0.3333, 0.3333, 0.0675], ["C", 0.5, 0.6667, 0.0675], ["C", 0.5, 0.1667, 0.0675], ["C", 0.6667, 0.5, 0.0675], ["C", 0.8333, 0.8333, 0.0675], ["C", 0.6667, 1.0, 0.0675], ["C", 0.8333, 0.3333, 0.0675], ["C", 0.0, 0.6667, 0.0675], ["C", 0.0, 0.1667, 0.0675], ["Si", 0.1667, 0.5, 0.1081], ["Si", 0.3333, 0.8333, 0.1081], ["Si", 0.1667, 1.0, 0.1081], ["Si", 0.3333, 0.3333, 0.1081], ["Si", 0.5, 0.6667, 0.1081], ["Si", 0.5, 0.1667, 0.1081], ["Si", 0.6667, 0.5, 0.1081], ["Si", 0.8333, 0.8333, 0.1081], ["Si", 0.6667, 1.0, 0.1081], ["Si", 0.8333, 0.3333, 0.1081], ["Si", 0.0, 0.6667, 0.1081], ["Si", 0.0, 0.1667, 0.1081], ["C", 0.1667, 0.6667, 0.1216], ["C", 0.3333, 0.0, 0.1216], ["C", 0.1667, 0.1667, 0.1216], ["C", 0.3333, 0.5, 0.1216], ["C", 0.5, 0.8333, 0.1216], ["C", 0.5, 0.3333, 0.1216], ["C", 0.6667, 0.6667, 0.1216], ["C", 0.8333, 0.0, 0.1216], ["C", 0.6667, 0.1667, 0.1216], ["C", 0.8333, 0.5, 0.1216], ["C", 0.0, 0.8333, 0.1216], ["C", 0.0, 0.3333, 0.1216], ["Si", 0.1667, 0.6667, 0.1622], ["Si", 0.3333, 0.0, 0.1622], ["Si", 0.1667, 0.1667, 0.1622], ["Si", 0.3333, 0.5, 0.1622], ["Si", 0.5, 0.8333, 0.1622], ["Si", 0.5, 0.3333, 0.1622], ["Si", 0.6667, 0.6667, 0.1622], ["Si", 0.8333, 0.0, 0.1622], ["Si", 0.6667, 0.1667, 0.1622], ["Si", 0.8333, 0.5, 0.1622], ["Si", 0.0, 0.8333, 0.1622], ["Si", 0.0, 0.3333, 0.1622], ["C", 1.0, 0.5, 0.1756], ["C", 0.1667, 0.8333, 0.1756], ["C", 0.0, 0.0, 0.1756], ["C", 0.1667, 0.3333, 0.1756], ["C", 0.3333, 0.6667, 0.1756], ["C", 0.3333, 0.1667, 0.1756], ["C", 0.5, 0.5, 0.1756], ["C", 0.6667, 0.8333, 0.1756], ["C", 0.5, 1.0, 0.1756], ["C", 0.6667, 0.3333, 0.1756], ["C", 0.8333, 0.6667, 0.1756], ["C", 0.8333, 0.1667, 0.1756], ["Si", 1.0, 0.5, 0.2162], ["Si", 0.1667, 0.8333, 0.2162], ["Si", 0.0, 0.0, 0.2162], ["Si", 0.1667, 0.3333, 0.2162], ["Si", 0.3333, 0.6667, 0.2162], ["Si", 0.3333, 0.1667, 0.2162], ["Si", 0.5, 0.5, 0.2162], ["Si", 0.6667, 0.8333, 0.2162], ["Si", 0.5, 1.0, 0.2162], ["Si", 0.6667, 0.3333, 0.2162], ["Si", 0.8333, 0.6667, 0.2162], ["Si", 0.8333, 0.1667, 0.2162], ["C", 0.1667, 0.6667, 0.2298], ["C", 0.3333, 0.0, 0.2298], ["C", 0.1667, 0.1667, 0.2298], ["C", 0.3333, 0.5, 0.2298], ["C", 0.5, 0.8333, 0.2298], ["C", 0.5, 0.3333, 0.2298], ["C", 0.6667, 0.6667, 0.2298], ["C", 0.8333, 0.0, 0.2298], ["C", 0.6667, 0.1667, 0.2298], ["C", 0.8333, 0.5, 0.2298], ["C", 0.0, 0.8333, 0.2298], ["C", 0.0, 0.3333, 0.2298], ["H", 0.1667, 0.6667, 0.2527], ["H", 0.3333, 0.0, 0.2527], ["H", 0.1667, 0.1667, 0.2527], ["H", 0.3333, 0.5, 0.2527], ["H", 0.5, 0.8333, 0.2527], ["H", 0.5, 0.3333, 0.2527], ["H", 0.6667, 0.6667, 0.2527], ["H", 0.8333, 0.0, 0.2527], ["H", 0.6667, 0.1667, 0.2527], ["H", 0.8333, 0.5, 0.2527], ["H", 0.0, 0.8333, 0.2527], ["H", 0.0, 0.3333, 0.2527], ["O", 0.1643, 0.7898, 0.6241], ["Zn", 0.6924, 0.1539, 0.7567], ["O", 0.4911, 0.3075, 0.8974], ["O", 0.6889, 0.9927, 0.9259], ["O", 0.6752, 0.952, 0.6731], ["O", 0.2306, 0.2354, 0.8238], ["O", 0.7344, 0.6912, 0.8988], ["O", 0.1586, 0.5698, 0.6652], ["O", 0.1, 0.1109, 0.6683], ["O", 0.8465, 0.2735, 0.9123], ["O", 0.7617, 0.2766, 0.7231], ["O", 0.2064, 0.7495, 0.9129], ["O", 0.0476, 0.2149, 0.7528], ["Si", 0.534, 0.859, 0.9487], ["O", 0.7992, 0.7988, 0.7652], ["Zn", 0.0479, 0.1392, 0.8857], ["O", 0.6363, 0.1438, 0.7964], ["O", 0.5277, 0.0117, 0.6248], ["Si", 0.3452, 0.3921, 0.7102], ["O", 0.9544, 0.2885, 0.6891], ["O", 0.2242, 0.213, 0.9179], ["Zn", 0.7038, 0.8556, 0.9024], ["O", 0.3328, 0.7208, 0.8669], ["O", 0.6785, 0.3491, 0.6231], ["Si", 0.6881, 0.8158, 0.682], ["Si", 0.9067, 0.7991, 0.8904], ["Si", 0.7608, 0.4805, 0.6462], ["O", 0.2834, 0.587, 0.8183], ["O", 0.8388, 0.6274, 0.6254], ["O", 0.4736, 0.7789, 0.9161], ["O", 0.6742, 0.8845, 0.6234], ["Si", 0.311, 0.6939, 0.9015], ["Si", 0.7952, 0.2838, 0.689], ["O", 0.3004, 0.1659, 0.624], ["Si", 0.2379, 0.9585, 0.7588], ["O", 0.6746, 0.7873, 0.7159], ["O", 0.4925, 0.4601, 0.7296], ["Zn", 0.2679, 0.5638, 0.7766], ["O", 0.1509, 0.0504, 0.7633], ["Si", 0.1737, 0.6486, 0.6352], ["O", 0.2869, 0.1691, 0.9652], ["Si", 0.2552, 0.1067, 0.8372], ["O", 0.6949, 0.3619, 0.9649], ["Si", 0.0997, 0.116, 0.7359], ["O", 0.2652, 0.4861, 0.7156], ["O", 0.8445, 0.8388, 0.6716], ["Zn", 0.0461, 0.369, 0.7265], ["Si", 0.3375, 0.1722, 0.9026], ["O", 0.8927, 0.7039, 0.8084], ["Si", 0.0473, 0.6447, 0.7502], ["O", 0.3153, 0.0246, 0.9176], ["Si", 0.4728, 0.0486, 0.8057], ["O", 0.3711, 0.699, 0.9645], ["O", 0.0158, 0.0215, 0.9665], ["Si", 0.0242, 0.7775, 0.8315], ["O", 0.1457, 0.7914, 0.7693], ["O", 0.5367, 0.6707, 0.6701], ["O", 0.0824, 0.3134, 0.8678], ["O", 0.2649, 0.965, 0.7249], ["Si", 0.0074, 0.9477, 0.6825], ["O", 0.9821, 0.5032, 0.965], ["O", 0.8409, 0.5221, 0.918], ["O", 0.8447, 0.4409, 0.6706], ["Zn", 0.1834, 0.2345, 0.7852], ["Si", 0.6731, 0.0383, 0.6437], ["O", 0.2409, 0.5251, 0.9106], ["Si", 0.1475, 0.1472, 0.6354], ["O", 0.6478, 0.5019, 0.6657], ["O", 0.6497, 0.8275, 0.9659], ["O", 0.8281, 0.1618, 0.6246], ["O", 0.0135, 0.0069, 0.6206], ["O", 0.6341, 0.5312, 0.7804], ["Si", 0.2934, 0.7321, 0.8336], ["O", 0.4806, 0.4971, 0.6239], ["O", 0.4142, 0.8811, 0.8183], ["Zn", 0.6557, 0.4772, 0.9062], ["O", 0.8814, 0.597, 0.7573], ["Si", 0.1794, 0.87, 0.9283], ["O", 0.3371, 0.8297, 0.6872], ["O", 0.9879, 0.1498, 0.9271], ["O", 0.0294, 0.8507, 0.9154], ["O", 0.6901, 0.9766, 0.7549], ["Zn", 0.0261, 0.3599, 0.6514], ["Si", 0.6757, 0.8266, 0.7495], ["Zn", 0.0365, 0.3915, 0.9012], ["O", 0.9907, 0.985, 0.7159], ["O", 0.1638, 0.3245, 0.9655], ["Si", 0.8357, 0.1504, 0.933], ["O", 0.1454, 0.297, 0.6242], ["Si", 0.5099, 0.5153, 0.6577], ["O", 0.0877, 0.6872, 0.717], ["Zn", 0.3304, 0.6517, 0.6898], ["O", 0.3732, 0.3943, 0.6758], ["O", 0.8293, 0.1741, 0.9667], ["Zn", 0.2146, 0.4068, 0.8398], ["Zn", 0.334, 0.506, 0.9454], ["O", 0.341, 0.4279, 0.7765], ["O", 0.5177, 0.6848, 0.7612], ["O", 0.5039, 0.979, 0.9644], ["Si", 0.8043, 0.6603, 0.7783], ["O", 0.3838, 0.0358, 0.7761], ["O", 0.8386, 0.6475, 0.9661], ["Si", 0.2051, 0.8378, 0.7005], ["O", 0.4895, 0.5004, 0.9628], ["O", 0.8954, 0.9421, 0.8812], ["Si", 0.8399, 0.5062, 0.9517], ["O", 0.1061, 0.8735, 0.679], ["O", 0.1204, 0.9521, 0.8261], ["Si", 0.1373, 0.1692, 0.9495], ["O", 0.954, 0.7385, 0.8631], ["O", 0.0912, 0.5219, 0.7577], ["O", 0.1332, 0.7125, 0.8302], ["O", 0.2444, 0.1152, 0.8717], ["O", 0.2457, 0.2247, 0.7188], ["O", 0.3203, 0.6636, 0.6211], ["O", 0.1696, 0.845, 0.9625], ["Si", 0.5, 0.5216, 0.7621], ["O", 0.6823, 0.1703, 0.6663], ["O", 0.0261, 0.5049, 0.6205], ["O", 0.4084, 0.1206, 0.8286]]}, "definitions": "The barrier for holes is the channel's valence edge less the insulator's, and that for electrons is the insulator's conduction edge less the channel's. By our own rule, the glass's valence edge passes over one filled level for every 20 anions, which in oxides usually puts it 0.2 to 0.7 eV under the highest, and with nitrogen can put it further. Its conduction edge passes over up to as many empty levels that are spread over fewer than ten atoms.", "run_times": ["r²SCAN and HSE06 on the channel's crystal (8 atoms): 8 s on 16 vCPUs (Intel Xeon).", "melt, quench and vibrations of the glass with PET-MAD, 6 runs (119 atoms): 2,493 to 3,565 s each on 4 vCPUs (AMD EPYC).", "r²SCAN relaxation of the glass in the DFT code, 6 runs (119 atoms): 314 to 859 s each on 16 vCPUs (AMD EPYC).", "levels of the glass in the DFT code, once with HSE06 and twice with dielectric-dependent PBE0, 6 runs (119 atoms): 268 to 503 s each on 16 vCPUs (AMD EPYC, Intel Xeon).", "melt and quench of the insulator on the channel with PET-MAD, 10 runs (288 atoms): 890 to 1,532 s each on 16 vCPUs (AMD EPYC, Intel Xeon).", "r²SCAN relaxation of the stack in the DFT code, 10 runs (384 atoms): 181 to 526 s each on 16 vCPUs (AMD EPYC, Intel Xeon)."]}